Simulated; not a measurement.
{"formula": "BaAg2TiS4", "space_group": "I222", "property": "dielectric response", "method": {"name": "r²SCAN perturbation theory, at 0 K", "program": "dft", "known_error": "In our tests against measurements, in r²SCAN, electronic permittivities over 5, in transition metals' compounds, were typically 16% too high (12 crystals), and static ones under 20 in those compounds were 13% off (10, mostly measured at room temperature)."}, "notes": ["In our tests on crystals that have gaps under 1.5 eV and no Pb or Bi, the electronic permittivity was up to 40% off.", "The indices and the reflectance, at normal incidence, hold well below the gap and above the vibrations, and the polarisability is by Clausius and Mossotti's relation. A single permittivity is a mean over directions, and the single index and the reflectance follow from the mean electronic permittivity. The principal indices are listed lowest first, and the birefringence is their spread.", "Tensors have x along a and y in the plane of a and b, and a Born tensor is that of the atom at its site's listed position, with a row for each direction of the field.", "The listed frequencies are harmonic, at Γ and transverse, with each degenerate set given once. Stability away from Γ wasn't calculated.", "The static permittivity is for a cell that keeps its shape, so it leaves out any part from a piezoelectric strain.", "The remaining notes are on the crystal's structure and ground state.", "r²SCAN puts Cu's and Ag's filled d levels too high, so such a compound's gap is typically 0.6 to 1.1 eV too narrow, and can close."], "caution": "Some of these results are doubtful; see the notes after them.", "structure": {"cell": {"a": 6.551, "b": 7.21, "c": 8.194}, "sites": [["Ag", "4i", 0, 0, 0.3199], ["Ba", "2b", 0.5, 0, 0], ["Ti", "2d", 0, 0.5, 0], ["S", "8k", 0.1892, 0.3102, 0.837]], "relaxed_in": "r²SCAN", "starting_structure": "a calculated one from the Alexandria database"}, "values": {"static_permittivity": 15.1, "electronic_permittivity": 7.19, "ionic_permittivity": 7.9, "refractive_index": 2.68, "principal_refractive_indices": [2.637, 2.675, 2.733], "birefringence": 0.096, "reflectance_below_the_gap": 0.209, "electronic_polarisability_Å3_per_formula_unit": 31.1, "static_permittivity_tensor": [[12.3, 0, 0], [0, 18.1, 0], [0, 0, 14.8]], "electronic_permittivity_tensor": [[7.16, 0, 0], [0, 6.95, 0], [0, 0, 7.47]], "born_charges_e": [{"site": "Ag", "mean": 0.98, "tensor": [[1.05, -0.11, 0], [-0.14, 1.18, 0], [0, 0, 0.73]]}, {"site": "Ba", "mean": 2.85, "tensor": [[2.37, 0, 0], [0, 3.0, 0], [0, 0, 3.17]]}, {"site": "Ti", "mean": 3.66, "tensor": [[3.52, 0, 0], [0, 2.97, 0], [0, 0, 4.51]]}, {"site": "S", "mean": -2.12, "tensor": [[-1.99, 0.91, 0.57], [0.75, -2.08, -0.79], [0.7, -0.96, -2.28]]}], "infrared_active_frequencies_cm-1": [40, 48, 51, 56, 69, 108, 114, 128, 141, 145, 197, 244, 269, 278, 392, 398, 409], "permittivity_that_each_adds": [0.09, 0.37, 1.66, 0.73, 0.89, 0.64, 1.42, 0.32, 0.05, 0.13, 0.07, 0.01, 0.12, 0.06, 0.59, 0.4, 0.35], "other_optical_frequencies_cm-1": [71, 159, 221, 363], "highest_polar_longitudinal_frequency_cm-1": 440}, "ground_state": {"method": "r²SCAN", "program": "dft", "energy_above_hull_meV_per_atom": 2, "magnetic_order": "none"}, "notes_on_the_results": {"notes": ["The k-mesh may be coarse for the vibrations. It wasn't refined further, since a small error in their forces would change the static permittivity by under 4%.", "The least direct gap is only 0.59 eV in r²SCAN, whose gaps are usually too narrow, so the electronic permittivity and the figures that grow with it may be too large. In our tests r²SCAN's ε∞ was 7% above measurement in GaAs, but 29% in Cu₂O, whose band edge has d states.", "Of the 7.90 that the ions add to the mean permittivity, 1.66 comes from the vibration at 51 cm⁻¹ (kinetic energy 79% Ag and 13% S), 1.42 from that at 114 cm⁻¹ (50% Ba, 36% S and 14% Ti) and 0.89 from that at 69 cm⁻¹ (53% Ba, 27% Ag and 19% S). The lowest vibration that adds 0.1 or more is at 48 cm⁻¹ (59% Ag, 24% Ba and 13% S), and adds 0.37. The polar vibrations' mean frequency, weighted by what each adds and taken over inverse squares, is 74 cm⁻¹.", "The lowest optical vibration's kinetic energy is 74% Ag and 20% Ba, and the highest one's 52% Ti and 48% S."]}, "run_times": {"this_property": ["r²SCAN DFPT Γ-point phonons, permittivity and Born charges with their ground state (8 atoms, 6×6×6 k-mesh, further k-points of its own for the field's response): 95 s on 16 vCPUs (AMD EPYC)."]}}